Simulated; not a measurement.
{"material": "amorphous SiO₂/largely crystalline HfO₂ with an oxide layer of 75% W and 25% Ce", "family": "dipole layers between amorphous silica and largely crystalline hafnia", "design": {"dopant": "W", "codopant": "Ce", "share": 25}, "added_cations_1e14_per_cm2": {"Ce": 1.81, "W": 5.44}, "method": "Learned potentials made this structure. NEP89 quenched the two films, and PET-MAD relaxed them, and then, with every mass set to 25 u, melted the middle of the stack at 5000 K, held it at 3200 K for 4.5 ps, cooled it to 1400 K in 9 ps and then to 100 K, and relaxed it. r²SCAN at 500 eV (PAW, Γ point, dipole correction) then relaxed it for up to 12 steps, towards 0.12 eV/Å. Atoms tagged 0 stayed where the potentials put them, and those tagged 2 moved as one body. The undoped stacks' and crystalline oxides' values were calculated beforehand in the DFT code, with the same PAW files. A threshold shift is the vacuum step of a blank, which is the same stack with a layer of HfO₂, less this stack's.", "check_against_measurements": "This method missed its check: for six elements, differences between mean shifts were 0.32 V off, where 0.25 was allowed and predicting no change gives 0.44. That supports a large change's direction, and not its size. The other quantities are unchecked. No measured shift was compared for Ce. No measured shift was compared for W.", "limits": "There is no silicon channel, gate metal or fixed charge, and the layer was put at the interface by hand. The potentials have no explicit long-range electrostatics. PET-MAD's energies favour large dipoles more than r²SCAN's do, so it probably exaggerates differences between layers. The slab's free faces can set its gap. The melt's height is fixed by an assumed volume for each oxide, which the added thickness mostly repeats.", "note": "This is one small glass. Its step scatters from glass to glass by 0.6 to 1.2 V, depending on the layer, so only the mean of many is a prediction. A state's shares are as the DFT code divides it among the atoms, and another division would give other shares.", "zero_of_the_shifts": "The blank only adds HfO₂ to HfO₂, which should shift nothing, yet its vacuum step lies 0.26 ± 0.05 V from that of the stack with no layer, for an unknown cause. So the zero of these shifts is unsure by about that much, and those from the blank were mostly more negative than the measured ones.", "threshold_shift_of_all_cells_V": {"mean": -0.38, "standard_error": 0.066, "cells": 123, "mean_from_the_stack_with_no_layer": -0.108}, "r2SCAN": {"vacuum_step_hafnia_less_silica_eV": -0.102, "slab_gap_eV": 1.133, "highest_filled_state_shares": {"O": 0.95, "Si": 0.0, "Hf": 0.04, "W": 0.0, "Ce": 0.0}, "lowest_empty_state_shares": {"O": 0.04, "Si": 0.0, "Hf": 0.0, "W": 0.0, "Ce": 0.96}, "threshold_shift_V": -1.315, "largest_force_left_eV_per_angstrom": 0.118, "dopants": {"Ce": {"effective_coordination_number": 5.63, "oxygen_bond_angstrom": 2.266, "share_of_its_oxygens_on_Si": 0.15, "share_of_its_oxygens_on_Hf": 0.62}, "W": {"effective_coordination_number": 4.73, "oxygen_bond_angstrom": 1.842, "share_of_its_oxygens_on_Si": 0.21, "share_of_its_oxygens_on_Hf": 0.59}}, "Si_O_Si_bridges": 43, "oxygens_on_one_Si": 10, "O_O_bonds": 0}, "structure_from_the_learned_potentials": {"cell_angstrom": [10.5, 10.5, 31.0], "elements": "O O O O O O Si O O O O O Si Si O O Si O O Si O O Si Si O O O Si O Si Si O O O O O Si O O O Si O O Si Si Si O Si Si Si Si Si O O Si Si O O O O O Si O O Si O O O O O O O Hf O Hf Hf O Hf Hf Hf O Hf O O O O O O O Hf Hf O Hf Hf O O O O Hf O O O Hf O O O O Hf O O O O O Hf O O O Hf Hf Hf O Hf O O O Hf Hf O O O O O O O O O O Hf Hf O O O Hf O W O W O O O O O Ce O O O O O O O O W O O O W O W O Ce O W O O", "tags": "110111010000111101000011111101010110011010100010111110011111100110000001211121212222122121212111212211212112111221112111122221221122122221211122111111111111111111111111111111", "positions_angstrom": [[8.768, 3.954, 11.484], [0.723, 0.25, 12.135], [5.738, 10.232, 6.567], [8.652, 4.337, 21.641], [2.627, 4.446, 13.013], [4.493, 0.885, 10.995], [6.43, 6.566, 7.796], [9.064, 6.662, 11.461], [1.25, 0.537, 7.681], [0.655, 1.933, 5.56], [3.642, 8.702, 7.006], [6.142, 5.999, 9.317], [5.171, 3.208, 14.58], [5.066, 6.744, 10.3], [10.067, 1.306, 9.348], [4.816, 1.982, 13.541], [0.728, 7.141, 8.197], [2.248, 1.813, 9.734], [9.621, 7.134, 5.65], [8.644, 1.46, 8.535], [10.139, 5.967, 7.954], [3.02, 0.403, 5.888], [4.075, 4.606, 12.363], [9.627, 10.414, 12.163], [4.58, 7.885, 14.128], [5.966, 10.091, 12.963], [9.293, 9.228, 11.048], [1.505, 5.428, 13.596], [0.461, 9.756, 5.455], [2.898, 8.224, 14.207], [0.999, 1.764, 8.717], [4.315, 5.924, 11.457], [2.16, 6.698, 7.544], [0.586, 7.378, 9.78], [6.622, 3.278, 15.301], [4.944, 6.432, 7.081], [1.363, 0.512, 6.064], [7.833, 2.41, 9.561], [7.496, 8.013, 13.806], [7.773, 0.113, 8.309], [3.345, 0.6, 9.885], [8.379, 9.39, 6.138], [8.502, 5.239, 13.771], [7.14, 9.61, 7.195], [4.124, 10.233, 6.945], [3.674, 7.267, 7.716], [6.612, 2.421, 11.81], [10.28, 2.947, 6.545], [10.144, 7.809, 11.032], [8.599, 8.886, 14.782], [1.776, 9.542, 11.878], [8.066, 2.529, 11.17], [5.332, 5.543, 18.137], [0.056, 8.493, 7.601], [9.87, 8.713, 6.148], [5.059, 2.077, 11.931], [0.868, 8.201, 12.026], [2.894, 9.348, 13.02], [5.118, 4.556, 13.608], [0.336, 5.29, 12.509], [8.853, 1.276, 11.838], [9.252, 5.818, 6.598], [8.962, 2.128, 7.083], [5.832, 7.893, 11.232], [9.234, 5.263, 12.331], [9.746, 4.379, 5.954], [3.961, 7.389, 9.311], [6.796, 8.162, 7.859], [7.65, 5.815, 7.003], [4.055, 0.388, 8.438], [0.745, 3.134, 7.86], [2.527, 9.802, 10.454], [5.201, 6.724, 24.015], [1.982, 3.584, 17.997], [5.198, 0.593, 19.969], [10.466, 8.392, 21.38], [5.2, 2.84, 25.488], [6.976, 8.427, 21.402], [3.45, 4.136, 25.118], [2.808, 9.449, 17.469], [1.701, 2.84, 25.491], [6.952, 9.387, 25.116], [10.451, 0.357, 23.73], [6.95, 2.886, 23.534], [4.042, 3.16, 15.726], [5.203, 8.092, 25.486], [5.2, 0.032, 25.54], [4.491, 2.176, 18.19], [3.448, 2.885, 23.533], [5.249, 5.707, 20.25], [3.451, 9.386, 25.116], [5.21, 9.55, 21.35], [6.948, 4.136, 25.118], [10.445, 3.195, 21.448], [3.367, 9.667, 19.531], [10.071, 7.161, 19.729], [3.451, 0.358, 23.726], [8.697, 9.521, 21.746], [8.698, 6.722, 24.016], [10.454, 8.136, 23.53], [2.011, 0.821, 18.065], [10.435, 1.86, 19.962], [10.451, 9.384, 25.117], [1.654, 7.028, 21.711], [3.452, 5.609, 23.729], [8.156, 8.306, 17.849], [5.265, 1.746, 21.881], [1.7, 6.722, 24.014], [7.201, 9.723, 19.736], [0.737, 5.742, 17.483], [8.705, 1.794, 21.912], [8.701, 8.091, 25.487], [8.7, 0.033, 25.545], [6.933, 3.094, 21.449], [5.26, 4.283, 21.721], [5.194, 7.04, 21.874], [10.451, 2.884, 23.536], [10.049, 7.4, 17.63], [8.778, 0.545, 20.275], [1.62, 0.56, 20.176], [8.614, 0.651, 18.076], [5.202, 1.473, 24.015], [3.452, 8.135, 23.531], [1.7, 5.282, 25.541], [5.2, 5.282, 25.543], [3.479, 3.133, 21.473], [1.7, 1.472, 24.018], [8.702, 2.841, 25.491], [3.625, 4.452, 19.893], [1.602, 1.766, 21.918], [8.697, 5.282, 25.544], [6.949, 5.608, 23.728], [1.705, 4.245, 21.5], [6.954, 8.137, 23.53], [1.7, 8.09, 25.485], [6.953, 0.36, 23.728], [1.701, 0.031, 25.543], [3.44, 8.386, 21.293], [10.45, 4.136, 25.12], [1.16, 8.467, 17.912], [8.613, 5.761, 18.22], [8.755, 6.897, 21.783], [8.702, 1.473, 24.019], [10.448, 5.608, 23.73], [5.929, 8.413, 13.01], [6.377, 6.378, 15.703], [3.207, 2.034, 17.024], [5.736, 10.466, 17.922], [0.853, 4.955, 14.991], [10.226, 4.66, 19.921], [4.272, 3.374, 11.354], [9.481, 7.842, 15.615], [7.943, 4.847, 15.785], [9.604, 3.546, 16.758], [1.76, 9.542, 21.584], [10.41, 9.845, 19.931], [3.647, 0.5, 16.236], [1.518, 2.504, 15.852], [3.426, 1.583, 20.251], [2.191, 6.866, 13.741], [3.592, 6.987, 19.832], [8.589, 5.67, 20.112], [7.022, 6.965, 20.024], [7.048, 4.542, 19.897], [3.479, 5.845, 16.038], [4.89, 6.532, 16.747], [6.946, 1.732, 19.975], [0.808, 3.992, 16.595], [2.417, 8.74, 15.589], [1.807, 5.604, 19.737], [9.274, 9.841, 13.659], [7.428, 9.928, 17.654], [4.513, 8.198, 17.284], [7.637, 9.801, 15.757]]}, "structure_after_r2SCAN": {"cell_angstrom": [10.5, 10.5, 31.0], "elements": "O O O O O O Si O O O O O Si Si O O Si O O Si O O Si Si O O O Si O Si Si O O O O O Si O O O Si O O Si Si Si O Si Si Si Si Si O O Si Si O O O O O Si O O Si O O O O O O O Hf O Hf Hf O Hf Hf Hf O Hf O O O O O O O Hf Hf O Hf Hf O O O O Hf O O O Hf O O O O Hf O O O O O Hf O O O Hf Hf Hf O Hf O O O Hf Hf O O O O O O O O O O Hf Hf O O O Hf O W O W O O O O O Ce O O O O O O O O W O O O W O W O Ce O W O O", "tags": "110111010000111101000011111101010110011010100010111110011111100110000001211121212222122121212111212211212112111221112111122221221122122221211122111111111111111111111111111111", "positions_angstrom": [[8.772, 4.04, 11.52], [0.869, 0.291, 12.097], [5.738, 10.232, 6.567], [8.799, 4.444, 21.512], [2.745, 4.377, 12.904], [4.502, 0.902, 10.986], [6.43, 6.566, 7.796], [9.13, 6.719, 11.538], [1.25, 0.537, 7.681], [0.655, 1.933, 5.56], [3.642, 8.702, 7.006], [6.142, 5.999, 9.317], [5.318, 3.246, 14.522], [5.097, 6.783, 10.288], [10.076, 1.272, 9.321], [4.901, 2.021, 13.502], [0.728, 7.141, 8.197], [2.254, 1.82, 9.724], [9.621, 7.134, 5.65], [8.644, 1.46, 8.535], [10.139, 5.967, 7.954], [3.02, 0.403, 5.888], [4.207, 4.605, 12.305], [9.767, 10.499, 12.128], [4.776, 7.925, 14.02], [6.122, 10.165, 12.857], [9.386, 9.295, 11.041], [1.67, 5.424, 13.463], [0.461, 9.756, 5.455], [3.082, 8.195, 14.082], [0.999, 1.764, 8.717], [4.394, 5.966, 11.458], [2.16, 6.698, 7.544], [0.593, 7.39, 9.777], [6.762, 3.306, 15.247], [4.944, 6.432, 7.081], [1.363, 0.512, 6.064], [7.907, 2.463, 9.561], [7.676, 8.06, 13.661], [7.773, 0.113, 8.309], [3.358, 0.613, 9.88], [8.379, 9.39, 6.138], [8.716, 5.271, 13.873], [7.14, 9.61, 7.195], [4.124, 10.233, 6.945], [3.674, 7.267, 7.716], [6.721, 2.316, 11.796], [10.28, 2.947, 6.545], [10.197, 7.85, 11.053], [8.746, 8.931, 14.674], [1.871, 9.546, 11.843], [8.159, 2.583, 11.176], [5.516, 5.527, 17.952], [0.056, 8.493, 7.601], [9.87, 8.713, 6.148], [5.152, 2.073, 11.896], [0.936, 8.231, 12.029], [3.044, 9.34, 12.92], [5.255, 4.578, 13.54], [0.458, 5.303, 12.418], [9.04, 1.385, 11.814], [9.252, 5.818, 6.598], [8.962, 2.128, 7.083], [5.91, 7.951, 11.145], [9.337, 5.304, 12.392], [9.746, 4.379, 5.954], [3.961, 7.389, 9.311], [6.796, 8.162, 7.859], [7.65, 5.815, 7.003], [4.055, 0.388, 8.438], [0.745, 3.134, 7.86], [2.567, 9.784, 10.389], [5.351, 6.807, 23.838], [2.192, 3.604, 17.832], [5.333, 0.652, 19.784], [10.622, 8.457, 21.203], [5.35, 2.923, 25.311], [7.112, 8.488, 21.222], [3.6, 4.219, 24.941], [2.994, 9.473, 17.32], [1.851, 2.924, 25.314], [7.102, 9.47, 24.939], [10.601, 0.44, 23.553], [7.1, 2.97, 23.357], [4.183, 3.243, 15.663], [5.353, 8.176, 25.309], [5.35, 0.116, 25.363], [4.659, 2.166, 18.062], [3.599, 2.969, 23.356], [5.41, 5.76, 20.072], [3.601, 9.47, 24.939], [5.362, 9.62, 21.183], [7.098, 4.22, 24.941], [10.602, 3.238, 21.272], [3.539, 9.717, 19.36], [10.209, 7.174, 19.559], [3.601, 0.442, 23.549], [8.844, 9.579, 21.572], [8.849, 6.806, 23.839], [10.604, 8.22, 23.353], [2.152, 0.849, 17.906], [10.583, 1.904, 19.783], [10.601, 9.467, 24.94], [1.804, 7.088, 21.511], [3.602, 5.692, 23.552], [8.399, 8.385, 17.737], [5.416, 1.834, 21.696], [1.85, 6.806, 23.837], [7.349, 9.759, 19.566], [0.903, 5.757, 17.358], [8.858, 1.876, 21.722], [8.851, 8.175, 25.31], [8.85, 0.116, 25.368], [7.079, 3.143, 21.273], [5.43, 4.362, 21.544], [5.354, 7.113, 21.686], [10.602, 2.967, 23.359], [10.242, 7.45, 17.461], [8.924, 0.597, 20.103], [1.762, 0.612, 20.006], [8.736, 0.719, 17.893], [5.352, 1.556, 23.838], [3.602, 8.219, 23.354], [1.85, 5.365, 25.364], [5.35, 5.366, 25.366], [3.636, 3.201, 21.298], [1.851, 1.556, 23.841], [8.852, 2.925, 25.314], [3.785, 4.508, 19.727], [1.731, 1.839, 21.737], [8.847, 5.365, 25.367], [7.099, 5.692, 23.551], [1.846, 4.309, 21.309], [7.104, 8.22, 23.353], [1.85, 8.174, 25.308], [7.103, 0.444, 23.551], [1.852, 0.115, 25.366], [3.607, 8.45, 21.12], [10.6, 4.22, 24.943], [1.369, 8.473, 17.813], [8.752, 5.792, 17.967], [8.916, 6.952, 21.605], [8.853, 1.557, 23.842], [10.598, 5.692, 23.553], [6.102, 8.488, 12.906], [6.558, 6.439, 15.564], [3.362, 2.054, 16.902], [5.874, 10.491, 17.775], [1.056, 5.022, 14.891], [10.339, 4.676, 19.723], [4.471, 3.409, 11.267], [9.681, 7.916, 15.475], [8.064, 4.856, 15.936], [9.803, 3.544, 16.612], [1.915, 9.6, 21.406], [10.554, 9.886, 19.753], [3.788, 0.532, 16.076], [1.681, 2.528, 15.674], [3.561, 1.632, 20.107], [2.43, 6.836, 13.542], [3.766, 7.046, 19.652], [8.763, 5.708, 20.007], [7.189, 7.0, 19.85], [7.244, 4.579, 19.705], [3.663, 5.911, 15.854], [5.068, 6.572, 16.596], [7.098, 1.775, 19.805], [1.008, 4.008, 16.449], [2.588, 8.689, 15.467], [1.966, 5.681, 19.577], [9.417, 9.95, 13.621], [7.574, 9.961, 17.52], [4.705, 8.231, 17.156], [7.728, 9.791, 15.625]]}, "run_times": ["melt and quench of 2 cells with the learned potential PET-MAD, 64 runs (174 atoms): 2,205 to 5,605 s each on 4 vCPUs (AMD EPYC, Intel Xeon).", "r²SCAN relaxation, 128 runs (174 atoms): 479 to 16,549 s each on 16 vCPUs (AMD EPYC, Intel Xeon).", "HSE06 single point, 4 runs (174 atoms): 662 to 1,140 s each on 16 vCPUs (AMD EPYC, Intel Xeon)."]}